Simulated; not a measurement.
{"formula": "Cs2Ce2SeS3", "space_group": "P3m1", "property": "effective masses", "method": {"name": "r²SCAN+rVV10 without spin–orbit coupling or phonons, as the bare bands' conductivity masses, averaged over each edge's carriers at 300 K", "program": "The DFT code and BoltzTraP2 26.3.1", "known_error": "We have no test on magnets or on bands as narrow as its holes', whose masses depend strongly on the functional, and whose real carriers often hop as small polarons."}, "notes": ["A carrier's mass is the harmonic mean over directions.", "The distance to the next band is the least at one k-point, among the states within 0.1 eV of the edge.", "A density-of-states mass is that of one band with both spins which would hold as many carriers.", "The moments are held in their order, which a real crystal may have lost at 300 K. Another order, even of nearly the same energy, can halve or double a heavy mass.", "Values are capped at 50 mₑ. A heavier mass is only rough, and the interpolation's noise can make it far too light.", "The remaining notes are on the crystal's structure and ground state.", "r²SCAN leaves the 4f electron of trivalent Ce at the Fermi level, which can make an insulator a metal. A partly filled 4f shell has several states in r²SCAN, and a calculation can end in one that is up to 0.1 eV per atom above the lowest.", "Beside the open 4f shell of trivalent Ce, Eu or Yb, the gap in r²SCAN+rVV10 usually opens at the 4f levels, and was 4 to 8 times too narrow in our tests on five oxides.", "r²SCAN+rVV10 can choose the wrong magnetic order, or give one to a crystal that really has none."], "caution": "Some of these results are doubtful; see the notes after them.", "values": {"electron_mass_mₑ": 1.3, "electron_masses_by_direction_mₑ": {"in the ab plane": 1.4, "along c": 1.1}, "electron_density_of_states_mass_mₑ": 1.9, "effective_density_of_conduction_states_at_300_K_per_cm3": 6.3e+19, "conduction_bottom_at": "M", "distance_to_the_next_conduction_band_of_its_spin_eV": 0.06, "distance_to_the_conduction_bottom_of_the_other_spin_eV": 0.01, "hole_mass_mₑ": 39, "hole_masses_by_direction_mₑ": {"in the ab plane": 26, "along c": "over 50"}, "hole_density_of_states_mass_mₑ": 16, "effective_density_of_valence_states_at_300_K_per_cm3": 1.7e+21, "valence_top_at": "K", "distance_to_the_next_valence_band_of_its_spin_eV": 1.91, "distance_to_the_valence_top_of_the_other_spin_eV": 0.02}, "structure": {"cell": {"a": 4.289, "c": 16.176}, "sites": [["Cs", "1a", 0, 0, 0], ["Cs", "1b", "1/3", "2/3", 0.4924], ["Ce", "1c", "2/3", "1/3", 0.246], ["Ce", "1c", "2/3", "1/3", 0.7538], ["Se", "1a", 0, 0, 0.6514], ["S", "1a", 0, 0, 0.3379], ["S", "1b", "1/3", "2/3", 0.1536], ["S", "1b", "1/3", "2/3", 0.8452]], "relaxed_in": "r²SCAN+rVV10", "starting_structure": "a calculated one from the Open Quantum Materials Database"}, "ground_state": {"method": "r²SCAN+rVV10", "program": "dft", "energy_above_hull_meV_per_atom": 2, "magnetic_order": "ferrimagnetic"}, "notes_on_the_results": {"notes": ["Holes, whose edge lies at K: 26.3 mₑ in the ab plane and over 100000 along c, with a harmonic mean of 39.4. Their density-of-states mass, that of one band with both spins which would hold as many carriers as all their valleys do, is 16.4 mₑ. At the edge's own wavevector, the next band of its spin lies 2.25 eV lower. Among the states within 0.1 eV of the edge, that vertical distance falls to about 1.91 eV. The other spin's edge lies about 0.02 eV lower.", "The gap of these bands, 0.78 eV, is well under HSE06's, 2.95, so their edges may be other states than the real ones, or have other shapes.", "The conduction band may be cerium's 4f, which r²SCAN misplaces.", "The remaining notes are on the crystal's structure and ground state.", "Its opposed Ce moments are equal, as in an antiferromagnet, and it counts as ferrimagnetic only because no symmetry relates their sites."]}, "run_times": {"this_property": ["r²SCAN+rVV10 single point with band energies, 6 runs (8 atoms, 288 k-points, spin-polarised): from 2.4 min (bands at 320 k-points) to 5.7 min (bands at 141 k-points) on 16 vCPUs, summing to 23 min.", "BoltzTraP2, band interpolation and Boltzmann transport (8 atoms, 12 bands, 254 irreducible k-points): 6 s on 4 vCPUs (AMD EPYC).", "Together these used 6.2 vCPU-hours."]}}